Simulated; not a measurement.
{"molecule": "CoCp", "what": "The cross section and rate for the ionisation of (cyclopentadienyl)cobalt by electrons, with its polarisability, in the gas", "formula": "C5H5Co", "ligands": {"Cp": "cyclopentadienyl"}, "about": "Each species is calculated as one molecule in vacuum, in its lowest form found. Molecules are chosen to fill series, and some have never been made.", "series": ["The ions of MCp, in the gas", "The ions of CoX, in the gas", "The ions of CoCp(C2H4)ₙ, in the gas", "The ions of CoCp(CO)ₙ, in the gas"], "method": {"structure": "The lowest form found of the neutral, a triplet, from starts that the learned potential OrbMol-v2 proposed. It was relaxed in ωB97X-D3(BJ), in PySCF.", "cross_section": "The binary-encounter-Bethe (BEB) model of Kim and Rudd (Phys. Rev. A 50, 3954), a formula with no fitted constant, on the binding and kinetic energies of Hartree–Fock orbitals from PySCF 2.15.1. Those are in def2-TZVP. The level with the largest share (65%) of the orbital that ωB97X-D3(BJ)'s ion lacks is moved to ωB97M-V's vertical ionisation energy, as is any that lies above that, and the others keep Hartree–Fock's energies, which are often too deep. The rates depend strongly on those levels, so they're rougher than the peak. It's the total over all the ions that a collision gives, but leaves out excitation followed by autoionisation. Orbitals of like energies are listed together. Atoms beyond Ne have that basis uncontracted, and SBKJC core potentials, after Huo and Kim (Chem. Phys. Lett. 319, 576). Ionisation from those cores is left out.", "on_G₀W₀'s_levels": "The same sum, on ωB97X-D3(BJ)'s orbitals in that basis, with their binding energies from PySCF's G₀W₀ (density-fitted, by analytic continuation), and with no level moved. Each estimates a band of the photoelectron spectrum, without spin–orbit coupling, though beyond about 20 eV a real band often breaks up into satellites. Levels that DFT puts deeper than 40 eV only keep DFT's energies, and are marked so. A level's make-up is Löwdin's, in the free atoms' orbitals. Each spin has levels of its own, which only roughly stand for the ion's multiplets.", "dipole_and_polarisability": "ωB97M-V without its VV10 term, in PySCF, with all electrons in x2c-TZVPPall and diffuse functions. The polarisability is the electronic part alone, from the dipole in small static fields."}, "checks_against_measurements": ["On 1 measured peak cross section of a transition metal's compound, BEB on Hartree–Fock's levels is off by 0.30 Å² (2.0%), but that is too few to judge. BEB on G₀W₀'s levels is off by 9.7%.", "The rates, and the cross sections away from the peak, aren't checked.", "On 23 measured first photoelectron bands of transition metals' compounds (mostly closed shells), G₀W₀ is off by a mean of 0.25 eV (2.6%) and at most 0.7 eV, which passes the limit of 5% that was set beforehand. Their deeper levels aren't checked.", "On 16 measured polarisabilities (of hydrides, halides, three metallocenes and OsO4), ωB97M-V is off by a mean of 0.31 Å³ (3.6%), which passes the limit of 6% that was set beforehand, as do its trends. It had no case like this one, so this counts as unchecked."], "vertical_ionisation_energy_eV": {"ωB97M-V": 6.71, "PBE0-D3(BJ)": 6.61, "r²SCAN-D4": 6.69, "B2GP-PLYP-D3(BJ)": 7.03, "CCSD(T)": 6.82}, "Hartree–Fock_orbitals_[binding_eV,kinetic_eV,electrons]": [[7.5, 44.1, 1], [7.7, 46.1, 1], [8.1, 57.3, 2], [9.9, 156.8, 2, "moved to the ionisation energy"], [10.6, 188.7, 1], [12.1, 188.8, 2], [12.5, 189.9, 1], [13.4, 129.4, 2], [13.7, 37.4, 2], [13.8, 49.6, 2], [14.1, 27.2, 1], [14.1, 34.6, 1], [14.6, 35.4, 2], [15.3, 96.7, 2], [18.8, 29.2, 2], [19.6, 36.2, 4], [25.6, 41.7, 4], [31.3, 38.4, 2], [74.2, 112.9, 3], [80.8, 114.5, 3], [117.6, 59.6, 1], [123.2, 60.1, 1], [305.0, 435.9, 10]], "BEB_cross_section_Å²": {"8 eV": 0.206, "10 eV": 1.09, "12 eV": 1.94, "15 eV": 3.32, "20 eV": 6.05, "30 eV": 10.2, "50 eV": 13.9, "70 eV": 14.9, "100 eV": 14.8, "200 eV": 12.4, "500 eV": 7.72, "1000 eV": 4.82}, "its_peak": {"eV": 82, "Å²": 15.0}, "BEB_rate_coefficient_for_Maxwellian_electrons_m³_per_s": {"kT = 2 eV": {"value": 1.1e-15, "with_the_methods'_highest_and_lowest_ionisation_energies": [1.1e-15, 1.2e-15]}, "kT = 3 eV": {"value": 5.8e-15, "with_the_methods'_highest_and_lowest_ionisation_energies": [5.6e-15, 5.8e-15]}, "kT = 5 eV": {"value": 2.7e-14, "with_the_methods'_highest_and_lowest_ionisation_energies": [2.6e-14, 2.7e-14]}, "kT = 10 eV": {"value": 1.1e-13, "with_the_methods'_highest_and_lowest_ionisation_energies": [1.1e-13, 1.1e-13]}}, "on_G₀W₀'s_levels": {"G₀W₀_levels_[binding_eV,kinetic_eV,electrons,make-up]": [[6.6, 171.2, 2, "85% Co 3d"], [7.3, 79.0, 2, "75% C 2p, 22% Co 3d"], [7.7, 193.1, 1, "95% Co 3d"], [8.2, 194.3, 2, "94% Co 3d"], [8.6, 51.6, 2, "83% C 2p"], [8.8, 199.7, 1, "95% Co 3d"], [10.1, 148.0, 2, "65% Co 3d, 30% C 2p"], [12.7, 37.8, 4, "78% C 2p"], [12.9, 27.9, 2, "88% C 2p"], [13.4, 36.0, 2, "69% C 2p, 26% H 1s"], [13.5, 48.3, 2, "64% C 2p, 23% H 1s"], [17.2, 28.3, 2, "55% C 2p, 29% H 1s"], [17.6, 36.8, 4, "47% C 2p, 25% C 2s"], [22.0, 42.4, 4, "55% C 2s, 29% C 2p"], [26.5, 39.0, 2, "63% C 2s, 25% C 2p"], [65.4, 113.1, 3, "100% Co 3p", "DFT's"], [68.2, 114.2, 3, "100% Co 3p", "DFT's"], [103.4, 59.6, 1, "98% Co 3s", "DFT's"], [106.0, 60.0, 1, "98% Co 3s", "DFT's"], [279.1, 435.4, 10, "99% C 1s", "DFT's"]], "BEB_cross_section_Å²": {"8 eV": 0.236, "10 eV": 1.08, "12 eV": 2.06, "15 eV": 3.98, "20 eV": 7.3, "30 eV": 12.1, "50 eV": 16.2, "70 eV": 17.3, "100 eV": 17.1, "200 eV": 14.3, "500 eV": 8.88, "1000 eV": 5.55}, "its_peak": {"eV": 80, "Å²": 17.3}, "BEB_rate_coefficient_for_Maxwellian_electrons_m³_per_s": {"kT = 2 eV": 1.2e-15, "kT = 3 eV": 6.5e-15, "kT = 5 eV": 3.1e-14, "kT = 10 eV": 1.3e-13}, "agreement": "Its first level, at 6.63 eV, is 1% below ωB97M-V's vertical ionisation energy without its spin–orbit shift. Its peak is 16% above that on Hartree–Fock's levels, and its rate at kT = 3 eV is 12% above theirs."}, "in_ωB97M-V": {"dipole_moment_D": 2.8, "mean_polarisability_Å³": 11.5}, "atoms_in_ωB97X-D3(BJ)_Å": "Co 0.000 0.000 0.000; C -0.438 -0.096 -2.068; C 0.971 0.041 -1.882; C 1.202 1.267 -1.192; C -0.058 1.890 -0.953; C -1.073 1.044 -1.496; H -0.935 -0.906 -2.583; H 1.730 -0.640 -2.240; H 2.168 1.670 -0.922; H -0.214 2.852 -0.487; H -2.134 1.249 -1.503", "run_times": ["ωB97X-D3(BJ) relaxations of a neutral species, with its vibrations, and its single points in four functionals and with spin–orbit coupling, and its ions at that structure, its Hartree–Fock orbitals and its dipole in small fields, in PySCF (11 atoms): 3,875 s on 8 vCPUs (Intel Xeon).", "ωB97X-D3(BJ) single points of a neutral and its cation, with the neutral's Hartree–Fock orbitals and G0W0 levels, in PySCF (11 atoms): 174 s on 4 vCPUs (AMD EPYC)."]}